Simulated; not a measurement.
{"material": "amorphous SiO₂/largely crystalline HfO₂ with an oxide layer of 50% Sc and 50% W", "family": "dipole layers between amorphous silica and largely crystalline hafnia", "design": {"dopant": "W", "codopant": "Sc", "share": 50}, "added_cations_1e14_per_cm2": {"Sc": 3.63, "W": 3.63}, "method": "Learned potentials made this structure. NEP89 quenched the two films, and PET-MAD relaxed them, and then, with every mass set to 25 u, melted the middle of the stack at 5000 K, held it at 3200 K for 4.5 ps, cooled it to 1400 K in 9 ps and then to 100 K, and relaxed it. r²SCAN at 500 eV (PAW, Γ point, dipole correction) then relaxed it for up to 12 steps, towards 0.12 eV/Å. Atoms tagged 0 stayed where the potentials put them, and those tagged 2 moved as one body. The undoped stacks' and crystalline oxides' values were calculated beforehand in the DFT code, with the same PAW files. A threshold shift is the vacuum step of a blank, which is the same stack with a layer of HfO₂, less this stack's.", "check_against_measurements": "This method missed its check: for six elements, differences between mean shifts were 0.32 V off, where 0.25 was allowed and predicting no change gives 0.44. That supports a large change's direction, and not its size. The other quantities are unchecked. Measured with Sc alone, in other stacks: −0.05 V for a whole film of its oxide, with fixed charge taken out (Adachi et al., ECS Transactions 11(4), 157, 2007). No measured shift was compared for W.", "limits": "There is no silicon channel, gate metal or fixed charge, and the layer was put at the interface by hand. The potentials have no explicit long-range electrostatics. PET-MAD's energies favour large dipoles more than r²SCAN's do, so it probably exaggerates differences between layers. The slab's free faces can set its gap. The melt's height is fixed by an assumed volume for each oxide, which the added thickness mostly repeats.", "note": "This is one small glass. Its step scatters from glass to glass by 0.6 to 1.2 V, depending on the layer, so only the mean of many is a prediction. A state's shares are as the DFT code divides it among the atoms, and another division would give other shares.", "zero_of_the_shifts": "The blank only adds HfO₂ to HfO₂, which should shift nothing, yet its vacuum step lies 0.26 ± 0.05 V from that of the stack with no layer, for an unknown cause. So the zero of these shifts is unsure by about that much, and those from the blank were mostly more negative than the measured ones. This layer's mean shift is negative from the blank and positive from the stack with no layer, so the calculation doesn't show which way it moves a threshold.", "threshold_shift_of_all_cells_V": {"mean": -0.121, "standard_error": 0.074, "cells": 128, "mean_from_the_stack_with_no_layer": 0.144}, "r2SCAN": {"vacuum_step_hafnia_less_silica_eV": -2.945, "slab_gap_eV": 1.689, "highest_filled_state_shares": {"O": 0.93, "Si": 0.03, "Hf": 0.0, "Sc": 0.04, "W": 0.0}, "lowest_empty_state_shares": {"O": 0.38, "Si": 0.01, "Hf": 0.03, "Sc": 0.0, "W": 0.57}, "threshold_shift_V": 1.649, "largest_force_left_eV_per_angstrom": 0.35, "dopants": {"Sc": {"effective_coordination_number": 4.02, "oxygen_bond_angstrom": 1.994, "share_of_its_oxygens_on_Si": 0.71, "share_of_its_oxygens_on_Hf": 0.21}, "W": {"effective_coordination_number": 4.48, "oxygen_bond_angstrom": 1.845, "share_of_its_oxygens_on_Si": 0.32, "share_of_its_oxygens_on_Hf": 0.42}}, "Si_O_Si_bridges": 39, "oxygens_on_one_Si": 18, "O_O_bonds": 0}, "structure_from_the_learned_potentials": {"cell_angstrom": [10.5, 10.5, 30.0], "elements": "O O Si O O O O Si O O O Si O O O Si O Si Si O O O O O O O Si O Si Si O O O Si O O Si O Si O Si O O O O Si O O Si O Si O O O O Si O O Si O O Si Si O O Si Si O Si Si O O O O Hf O O O O O O O O O Hf Hf O Hf Hf O O Hf O Hf O O O Hf O Hf Hf O O O O O O Hf Hf O O O Hf Hf O O Hf O Hf O O Hf O O O Hf O O O O Hf Hf O Hf O O O Hf O O O O Hf Hf O O Sc O W O Sc O W O O O O W O W O O O Sc O O O O O Sc", "tags": "10001001100001100100101100100110101011111001100111110011100001001111001122121112221222121112211211212121222122111212121122221221111222112111212111111111111111111111111111", "positions_angstrom": [[8.136, 7.506, 10.551], [10.329, 9.98, 5.649], [3.38, 1.358, 6.352], [6.757, 5.049, 8.546], [0.851, 9.422, 10.097], [6.169, 8.656, 5.849], [4.841, 9.188, 8.031], [7.322, 5.971, 14.08], [2.864, 5.593, 12.244], [3.032, 5.545, 5.424], [8.821, 7.913, 5.725], [7.364, 7.682, 6.392], [7.902, 3.769, 6.577], [3.671, 4.41, 14.457], [1.993, 3.112, 12.791], [0.332, 0.782, 6.467], [10.494, 8.426, 7.757], [4.078, 2.166, 9.357], [10.331, 9.633, 8.846], [9.469, 2.91, 8.573], [9.304, 4.869, 10.364], [4.723, 3.605, 9.173], [4.476, 6.059, 9.821], [5.11, 0.971, 9.772], [10.488, 4.592, 6.869], [1.016, 7.548, 5.458], [9.492, 3.301, 10.181], [3.54, 8.05, 6.086], [9.413, 3.357, 7.012], [6.934, 2.494, 15.036], [1.032, 9.953, 15.456], [0.295, 0.471, 8.071], [0.264, 2.547, 10.842], [10.304, 8.426, 6.127], [5.431, 2.439, 15.762], [1.853, 0.997, 6.032], [2.104, 9.709, 11.134], [6.269, 9.195, 10.058], [2.418, 4.553, 13.436], [6.827, 2.85, 13.447], [1.712, 2.22, 11.462], [9.912, 2.078, 6.145], [6.963, 6.157, 6.089], [7.47, 0.958, 15.39], [1.262, 4.791, 9.406], [3.625, 4.202, 6.19], [1.872, 6.428, 7.589], [2.291, 8.712, 12.361], [7.635, 8.543, 9.462], [3.474, 9.549, 10.232], [5.553, 4.885, 9.694], [1.824, 0.654, 11.811], [3.558, 1.579, 7.959], [3.666, 2.724, 5.5], [2.884, 2.454, 10.386], [4.9, 9.861, 9.524], [7.947, 5.132, 12.839], [4.324, 0.111, 5.885], [2.386, 6.914, 6.106], [5.187, 4.408, 6.558], [7.48, 7.823, 7.992], [9.381, 7.734, 15.018], [4.714, 9.126, 6.43], [2.556, 3.998, 7.414], [9.922, 7.655, 13.535], [7.279, 3.706, 12.095], [4.281, 2.256, 16.872], [3.259, 1.052, 16.403], [6.7, 4.818, 6.935], [1.29, 4.928, 7.825], [8.251, 2.784, 11.203], [8.777, 9.714, 9.284], [6.414, 5.697, 24.512], [1.164, 8.451, 22.751], [2.896, 3.4, 19.256], [1.156, 5.723, 22.56], [1.279, 7.352, 18.654], [9.619, 1.867, 20.11], [7.608, 6.783, 18.385], [4.668, 8.453, 22.739], [4.667, 0.478, 22.554], [6.414, 0.447, 24.507], [4.63, 7.28, 18.861], [2.912, 5.698, 24.506], [9.917, 9.571, 23.049], [8.162, 1.734, 24.144], [2.739, 4.593, 20.947], [8.163, 6.983, 24.141], [1.086, 0.718, 20.378], [3.012, 1.825, 20.544], [1.336, 4.869, 18.859], [4.664, 1.736, 24.138], [4.663, 3.201, 22.749], [4.724, 0.67, 20.439], [6.527, 4.572, 20.868], [9.914, 8.136, 24.576], [6.818, 7.478, 13.772], [8.204, 0.455, 20.46], [6.412, 8.138, 24.563], [4.677, 6.028, 20.52], [4.664, 6.988, 24.133], [0.063, 7.463, 16.181], [6.412, 2.888, 24.573], [6.465, 7.133, 20.668], [1.16, 3.199, 22.748], [9.911, 5.694, 24.512], [8.17, 8.448, 22.751], [7.794, 5.086, 16.866], [9.909, 4.318, 23.041], [9.911, 2.886, 24.569], [2.881, 7.148, 20.692], [1.202, 2.258, 18.846], [8.123, 5.986, 20.317], [2.91, 4.319, 23.041], [9.992, 9.992, 20.917], [2.917, 8.137, 24.562], [3.041, 8.55, 19.217], [9.917, 0.445, 24.52], [10.13, 3.532, 19.065], [7.466, 1.67, 18.013], [2.911, 2.887, 24.568], [2.917, 9.57, 23.038], [8.169, 0.472, 22.563], [4.665, 5.723, 22.556], [9.811, 6.997, 20.489], [1.162, 1.734, 24.14], [2.918, 0.446, 24.505], [4.708, 1.984, 18.469], [4.673, 9.78, 19.017], [6.43, 9.75, 20.866], [6.326, 3.359, 19.174], [6.414, 4.319, 23.043], [8.16, 3.194, 22.749], [1.161, 6.985, 24.14], [10.059, 4.496, 20.796], [9.726, 0.48, 17.079], [8.161, 5.722, 22.56], [1.087, 6.119, 20.558], [4.609, 4.444, 19.36], [2.794, 9.824, 20.844], [1.159, 0.476, 22.56], [1.512, 10.134, 18.609], [6.42, 9.57, 23.038], [6.392, 8.437, 19.046], [8.323, 8.876, 15.515], [8.524, 6.289, 15.237], [4.464, 5.143, 15.997], [6.457, 9.373, 16.994], [6.185, 8.56, 15.258], [6.349, 5.196, 15.073], [9.36, 6.412, 11.467], [3.369, 3.568, 17.124], [8.018, 0.265, 17.053], [2.976, 8.776, 16.973], [8.039, 9.749, 18.813], [0.765, 6.794, 11.206], [8.19, 4.245, 18.871], [0.911, 6.232, 17.254], [6.16, 4.403, 11.17], [2.04, 10.24, 16.796], [8.03, 3.395, 15.828], [1.214, 5.383, 14.139], [5.096, 7.315, 15.875], [1.415, 7.114, 12.999], [2.462, 5.975, 16.557], [6.036, 4.441, 17.427], [6.455, 1.773, 20.479], [5.257, 9.726, 14.462], [10.014, 4.967, 17.264], [2.493, 6.003, 10.334]]}, "structure_after_r2SCAN": {"cell_angstrom": [10.5, 10.5, 30.0], "elements": "O O Si O O O O Si O O O Si O O O Si O Si Si O O O O O O O Si O Si Si O O O Si O O Si O Si O Si O O O O Si O O Si O Si O O O O Si O O Si O O Si Si O O Si Si O Si Si O O O O Hf O O O O O O O O O Hf Hf O Hf Hf O O Hf O Hf O O O Hf O Hf Hf O O O O O O Hf Hf O O O Hf Hf O O Hf O Hf O O Hf O O O Hf O O O O Hf Hf O Hf O O O Hf O O O O Hf Hf O O Sc O W O Sc O W O O O O W O W O O O Sc O O O O O Sc", "tags": "10001001100001100100101100100110101011111001100111110011100001001111001122121112221222121112211211212121222122111212121122221221111222112111212111111111111111111111111111", "positions_angstrom": [[8.122, 7.396, 10.505], [10.329, 9.98, 5.649], [3.38, 1.358, 6.352], [6.757, 5.049, 8.546], [0.881, 9.427, 10.083], [6.169, 8.656, 5.849], [4.841, 9.188, 8.031], [7.362, 5.585, 13.816], [2.654, 5.531, 12.42], [3.032, 5.545, 5.424], [8.821, 7.913, 5.725], [7.364, 7.682, 6.392], [7.902, 3.769, 6.577], [3.778, 4.008, 14.238], [1.755, 3.047, 12.775], [0.332, 0.782, 6.467], [10.494, 8.426, 7.757], [4.109, 2.151, 9.348], [10.331, 9.633, 8.846], [9.469, 2.91, 8.573], [9.465, 4.663, 10.488], [4.723, 3.605, 9.173], [4.527, 6.009, 9.982], [5.183, 0.982, 9.737], [10.488, 4.592, 6.869], [1.016, 7.548, 5.458], [9.552, 3.122, 10.155], [3.54, 8.05, 6.086], [9.413, 3.357, 7.012], [6.975, 1.824, 14.648], [1.083, 9.216, 14.625], [0.295, 0.471, 8.071], [0.309, 2.283, 10.723], [10.304, 8.426, 6.127], [5.469, 1.581, 15.306], [1.853, 0.997, 6.032], [2.168, 9.665, 11.067], [6.296, 9.174, 10.073], [2.414, 4.336, 13.489], [6.784, 2.349, 13.125], [1.726, 2.094, 11.439], [9.912, 2.078, 6.145], [6.963, 6.157, 6.089], [7.68, 0.337, 14.967], [1.305, 4.76, 9.411], [3.625, 4.202, 6.19], [1.872, 6.428, 7.589], [2.442, 8.608, 12.238], [7.649, 8.501, 9.464], [3.52, 9.588, 10.178], [5.589, 4.842, 9.704], [1.909, 0.558, 11.865], [3.558, 1.579, 7.959], [3.666, 2.724, 5.5], [2.966, 2.41, 10.467], [4.959, 9.87, 9.5], [8.041, 4.672, 12.702], [4.324, 0.111, 5.885], [2.386, 6.914, 6.106], [5.187, 4.408, 6.558], [7.48, 7.823, 7.992], [9.481, 7.218, 14.808], [4.714, 9.126, 6.43], [2.556, 3.998, 7.414], [9.925, 7.2, 13.291], [7.29, 3.364, 11.918], [4.25, 1.467, 16.348], [3.045, 0.383, 15.948], [6.7, 4.818, 6.935], [1.29, 4.928, 7.825], [8.268, 2.508, 10.991], [8.798, 9.674, 9.345], [6.434, 4.998, 23.899], [1.184, 7.752, 22.138], [2.893, 2.678, 18.676], [1.176, 5.024, 21.947], [1.237, 6.575, 18.055], [9.701, 1.179, 19.634], [7.601, 6.116, 17.837], [4.688, 7.754, 22.126], [4.686, -0.221, 21.942], [6.434, -0.252, 23.894], [4.674, 6.542, 18.229], [2.932, 5.0, 23.893], [9.937, 8.872, 22.436], [8.182, 1.035, 23.531], [2.741, 3.905, 20.342], [8.183, 6.284, 23.528], [1.091, 0.003, 19.78], [3.018, 1.108, 19.96], [1.35, 4.091, 18.24], [4.684, 1.037, 23.525], [4.683, 2.503, 22.136], [4.698, -0.069, 19.808], [6.561, 3.87, 20.306], [9.934, 7.437, 23.963], [6.888, 7.074, 13.421], [8.244, -0.226, 19.825], [6.432, 7.439, 23.95], [4.66, 5.33, 19.905], [4.684, 6.289, 23.52], [0.187, 6.999, 15.88], [6.432, 2.189, 23.96], [6.45, 6.439, 20.099], [1.18, 2.5, 22.135], [9.931, 4.995, 23.899], [8.19, 7.749, 22.138], [7.866, 4.471, 16.436], [9.929, 3.619, 22.428], [9.93, 2.187, 23.956], [2.892, 6.445, 20.062], [1.202, 1.516, 18.247], [8.138, 5.307, 19.775], [2.93, 3.62, 22.428], [9.983, 9.277, 20.331], [2.937, 7.439, 23.95], [2.968, 7.835, 18.563], [9.937, -0.253, 23.908], [10.146, 2.815, 18.482], [7.848, 0.932, 17.608], [2.931, 2.188, 23.956], [2.937, 8.872, 22.425], [8.189, -0.227, 21.95], [4.685, 5.024, 21.943], [9.811, 6.296, 19.96], [1.182, 1.036, 23.528], [2.938, -0.252, 23.892], [4.771, 1.192, 17.911], [4.648, 9.018, 18.412], [6.482, 9.034, 20.216], [6.383, 2.622, 18.668], [6.434, 3.62, 22.43], [8.18, 2.496, 22.136], [1.181, 6.286, 23.527], [10.105, 3.791, 20.208], [10.09, -0.376, 16.502], [8.181, 5.023, 21.947], [1.093, 5.414, 19.894], [4.641, 3.665, 18.852], [2.853, 9.1, 20.258], [1.179, -0.223, 21.947], [1.479, 9.366, 18.134], [6.44, 8.872, 22.425], [6.373, 7.752, 18.488], [8.447, 8.374, 15.252], [8.581, 5.835, 14.955], [4.595, 4.622, 15.846], [6.469, 8.964, 16.498], [6.098, 8.156, 14.804], [6.403, 4.835, 14.83], [9.453, 6.34, 11.331], [3.43, 2.829, 16.617], [8.291, -0.492, 16.549], [2.745, 8.199, 16.377], [8.196, 8.972, 18.198], [0.866, 6.821, 11.136], [8.222, 3.58, 18.377], [1.082, 5.43, 16.522], [6.192, 4.216, 11.118], [1.717, 9.614, 16.177], [8.041, 2.775, 15.398], [1.289, 5.056, 14.586], [4.989, 6.951, 15.395], [1.483, 7.17, 12.946], [2.843, 5.369, 16.547], [6.103, 3.697, 16.957], [6.458, 1.036, 19.929], [5.174, 9.298, 13.968], [10.057, 4.291, 16.717], [2.532, 5.922, 10.355]]}, "run_times": ["melt and quench of 2 cells with the learned potential PET-MAD, 64 runs (170 atoms): 4,254 to 5,451 s each on 4 vCPUs (AMD EPYC).", "r²SCAN relaxation, 128 runs (170 atoms): 150 to 1,060 s each on 16 vCPUs (AMD EPYC, Intel Xeon).", "HSE06 single point, 4 runs (170 atoms): 448 to 1,343 s each on 16 vCPUs (AMD EPYC, Intel Xeon)."]}